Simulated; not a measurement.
{"formula": "Mg2PtSn", "space_group": "Cmc2_1", "property": "relaxed structure and formation energy", "method": {"name": "r²SCAN", "program": "our DFT code", "known_error": "On alloys and other crystals with few anions or none in our tests, it missed measured formation enthalpies by 0.05 eV per atom and volumes by 1.5% on average. Its competing phases and elements may have used any of our builds. Put on one zero, their energies agreed within 0.13 meV per atom in nine of ten, but about one magnetic run in fifty ended in another state."}, "notes": ["A learned potential took the relaxation's first steps, and DFT finished it. No distortion of lower symmetry was looked for, except any that an order of spins or orbitals brings, so the crystal may be unstable against one.", "The values with spin–orbit coupling rest on a further run, with no atom moved. All the others leave it out. In our tests on six compounds, our DFT code and VASP differed by 0.01 eV per atom on average in the coupling's effect on the formation energy.", "The hull is built from a list of measured and predicted phases of these elements, in the same method. Most of those were relaxed by a learned potential and then loosely by DFT, which in a few left the potential's cell as it was.", "In our tests the cohesive energies of 22 transition metals missed by 0.4 eV per atom on average, and a compound carries its elements' errors in proportion.", "The states at the Fermi level are averaged over about 0.1 eV.", "A label such as Mg1 counts that element's sites, in the structure's order.", "The formation energy is relative to hcp Mg, fcc Pt and grey Sn.", "r²SCAN puts grey tin, the reference for Sn, about 0.1 eV per atom too far below white tin, the metal (against the real difference in Mehl et al., arXiv:2010.07168). So a metal's formation energy can be about 0.1 eV too high for each Sn atom, as our fit to measured intermetallics also finds, with a wide scatter. That changes its energy above the hull only where elemental Sn is a competing phase."], "values": {"formation_energy_eV_per_atom": -0.617, "energy_above_hull_meV_per_atom": 0, "cohesive_energy_eV_per_atom": 3.71, "band_gap_eV": 0.0, "states_at_fermi_level_per_eV_per_atom": 0.3, "unenhanced_sommerfeld_coefficient_mJ_per_K2_per_mol_of_atoms": 0.72, "density_g_per_cm3": 7.52, "volume_Å3_per_atom": 19.99, "magnetic_order": "none", "formation_energy_with_spin_orbit_eV_per_atom": -0.602, "band_gap_with_spin_orbit_eV": 0.0, "states_at_fermi_level_with_spin_orbit_per_eV_per_atom": 0.31, "dimensions_of_bonding": 3, "is_polar": true, "nearest_neighbours_Å": {"Mg–Pt": 2.71, "Pt–Sn": 2.71}, "neighbours": {"Mg1": "3 Pt (1 at 2.72 and 2 at 2.88 Å), 5 Mg (1 at 3.13, 2 at 3.32 and 2 at 3.33 Å) and 5 Sn (1 at 3.14, 2 at 3.21 and 2 at 3.41 Å)", "Mg2": "3 Pt (2 at 2.71 and 1 at 2.74 Å), 4 Sn (1 at 2.92, 2 at 3.00 and 1 at 3.10 Å) and 5 Mg (1 at 3.13, 2 at 3.32 and 2 at 3.33 Å)", "Pt": "6 Mg at 2.71 to 2.88 Å and 3 Sn (1 at 2.71 and 2 at 2.77 Å)", "Sn": "3 Pt (1 at 2.71 and 2 at 2.77 Å) and 9 Mg at 2.92 to 3.41 Å"}, "lowest_mixture_of_other_formulas": [{"formula": "MgPtSn", "space_group": "F-43m", "share_of_atoms": 0.5, "formation_energy_eV_per_atom": -0.731, "structure_is_from": "OQMD"}, {"formula": "Mg2Pt", "space_group": "I4/mcm", "share_of_atoms": 0.25, "formation_energy_eV_per_atom": -0.739, "structure_is_from": "the Materials Project"}, {"formula": "Mg2Sn", "space_group": "Fm-3m", "share_of_atoms": 0.25, "formation_energy_eV_per_atom": -0.26, "structure_is_from": "the Materials Project"}], "energy_above_that_mixture_meV_per_atom": -2}, "structure": {"cell": {"a": 4.249, "b": 9.332, "c": 8.068}, "sites": [["Mg", "4a", 0, 0.0602, 0], ["Mg", "4a", 0, 0.3476, 0.2002], ["Pt", "4a", 0, 0.2316, 0.5128], ["Sn", "4a", 0, 0.3565, 0.8164]], "relaxed_in": "r²SCAN", "before_relaxation": {"source": "a guess, made by putting other elements into another crystal's structure, and relaxing or resizing it with learned potentials", "space_group": "Cmc2_1", "cell": {"a": 4.153, "b": 9.43, "c": 8.161}, "sites": [["Mg", "4a", 0, 0.0591, 0], ["Mg", "4a", 0, 0.3486, 0.1977], ["Pt", "4a", 0, 0.2356, 0.5081], ["Sn", "4a", 0, 0.3588, 0.8136]]}}, "notes_on_the_results": {"notes": ["Another structure of this formula, one built by analogy with a form of Mg₂PtSi, in space group P6_3/mmc, lies 21 meV per atom above the crystal.", "The relaxed crystal is itself among the listed phases, one built by analogy with a form of CaMgPtSn.", "No moments survive from a start with parallel spins."]}, "run_times": {"relaxation_and_ground_state": ["The learned potential PET-MAD, first guess at the structure, which DFT may not use (8 atoms): 10 s on 4 vCPUs (AMD EPYC).", "Our DFT code, r²SCAN single point, 4 runs (8 atoms): from 12 s (240 k-points, light settings) to 33 s (576 k-points) on 4 vCPUs (AMD EPYC), summing to 83 s.", "Our DFT code, r²SCAN relaxation (8 atoms, 240 k-points, 6 steps): 7 s on 16 vCPUs (AMD EPYC).", "Our DFT code, r²SCAN single point with band energies (8 atoms, 320 k-points, bands at 242 k-points): 15 s on 16 vCPUs (AMD EPYC).", "Our DFT code, r²SCAN single point with density of states (8 atoms, 144 k-points, 1,152-point k-mesh for the density of states): 10 s on 16 vCPUs (AMD EPYC).", "Our DFT code, r²SCAN+SOC single point with density of states (8 atoms, 144 k-points, 1,152-point k-mesh for the density of states): 37 s on 16 vCPUs (AMD EPYC).", "Together these used 25 vCPU-minutes."]}}